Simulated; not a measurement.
{"formula": "CaMgGe2S6", "space_group": "C2/c", "property": "relaxed structure and formation energy", "method": {"name": "r²SCAN", "program": "dft", "known_error": "On compounds other than oxides and halides in our tests, it missed measured formation enthalpies by 0.06 eV per atom and volumes by 1.6% on average. Its competing phases and elements may have used any of our builds. Put on one zero, their energies agreed within 0.13 meV per atom in nine of ten, but about one magnetic run in fifty ended in another state."}, "notes": ["A learned potential took the relaxation's first steps, and DFT finished it. No distortion of lower symmetry was looked for, except any that an order of spins or orbitals brings, so the crystal may be unstable against one.", "The hull is built from a list of measured and predicted phases of these elements, in the same method. Most of those were relaxed by a learned potential and then loosely by DFT, which in a few left the potential's cell as it was.", "A label such as S1 counts that element's sites, in the structure's order.", "The formation energy is relative to fcc Ca, hcp Mg, diamond Ge and orthorhombic S₈.", "Our list of phases has no other structure of this formula, so none was compared.", "The gap in r²SCAN is typically 20 to 30% too narrow, by our tests."], "values": {"formation_energy_eV_per_atom": -0.999, "energy_above_hull_meV_per_atom": 94, "cohesive_energy_eV_per_atom": 3.93, "band_gap_eV": 1.73, "gap_is_direct": false, "least_direct_gap_eV": 1.83, "density_g_per_cm3": 2.94, "volume_Å3_per_atom": 22.69, "magnetic_order": "none", "dimensions_of_bonding": 3, "is_polar": false, "nearest_neighbours_Å": {"Ge–S": 2.16, "Mg–S": 2.48, "Ca–S": 2.77}, "neighbours": {"Ca": "6 S (2 at 2.77, 2 at 2.78 and 2 at 2.86 Å) [CaS₆ octahedron, angles 68 to 102°]", "Mg": "6 S (2 at 2.48 and 4 at 2.73 Å) [MgS₆ octahedron, uneven bonds, angles 72 to 103°]", "Ge": "4 S at 2.16 to 2.29 Å [GeS₄ tetrahedron]", "S1": "1 Ge at 2.20 Å, 1 Mg at 2.73 Å and 2 Ca at 2.78 and 2.86 Å", "S2": "1 Ge at 2.16 Å, 1 Mg at 2.48 Å and 1 Ca at 2.77 Å", "S3": "2 Ge at 2.27 and 2.29 Å (112° apart) and 1 Mg at 2.73 Å"}, "shortest_distances_of_other_pairs_Å": {"Ge–Ge": 3.79, "Ca–Mg": 3.85}, "lowest_mixture_of_other_formulas": [{"formula": "Ca2GeS4", "space_group": "Pnma", "share_of_atoms": 0.35, "formation_energy_eV_per_atom": -1.609, "structure_is_from": "the Materials Project"}, {"formula": "Mg2GeS4", "space_group": "Pnma", "share_of_atoms": 0.35, "formation_energy_eV_per_atom": -1.168, "structure_is_from": "the Materials Project"}, {"formula": "GeS2", "space_group": "P2_1/c", "share_of_atoms": 0.3, "formation_energy_eV_per_atom": -0.402, "structure_is_from": "the Materials Project"}], "energy_above_that_mixture_meV_per_atom": 94}, "structure": {"cell": {"a": 12.172, "b": 11.917, "c": 6.384, "beta": 101.38}, "sites": [["Ca", "4e", 0, 0.102, 0.25], ["Mg", "4e", 0, 0.7175, 0.25], ["Ge", "8f", 0.1989, 0.4144, 0.2758], ["S", "8f", 0.1169, 0.0965, 0.6705], ["S", "8f", 0.1261, 0.2673, 0.1052], ["S", "8f", 0.1401, 0.426, 0.5953]], "relaxed_in": "r²SCAN", "before_relaxation": {"source": "a calculated one from the Alexandria database", "space_group": "C2/c", "cell": {"a": 12.265, "b": 12.021, "c": 6.44, "beta": 101.75}, "sites": [["Ca", "4e", 0, 0.1033, 0.25], ["Mg", "4e", 0, 0.7171, 0.25], ["Ge", "8f", 0.1998, 0.4145, 0.2726], ["S", "8f", 0.1151, 0.0962, 0.6725], ["S", "8f", 0.1267, 0.2666, 0.1025], ["S", "8f", 0.141, 0.4258, 0.5918]]}}, "notes_on_the_results": {"notes": ["Through its 6 S, Ca shares edges with 2 Ca and 3 Mg, and corners with 6 Ge. Through its 6 S, Mg shares edges with 3 Ca, and corners with 8 Ge. Through its 4 S, Ge shares corners with 3 Ca, 4 Mg and 2 Ge (Ge–S–Ge 112°).", "No moments survive from a start with parallel spins.", "The band gap is indirect, from the zone-boundary point k = (1, 0, 0) to Γ. The least direct gap lies at Γ. Here k is in the reciprocal axes of the conventional cell."]}, "run_times": {"relaxation_and_ground_state": ["The learned potential PET-MAD, first guess at the structure, which DFT may not use (20 atoms): 12 s on 4 vCPUs (Intel Xeon).", "r²SCAN single point (20 atoms, 24 k-points, spin-polarised): 26 s on 4 vCPUs (AMD EPYC).", "r²SCAN single point (20 atoms, 90 k-points): 12 s on 16 vCPUs (AMD EPYC).", "r²SCAN relaxation (20 atoms, 24 k-points, 5 steps): 12 s on 16 vCPUs (AMD EPYC).", "r²SCAN single point with band energies, 2 runs (20 atoms, 24 k-points): 10 s (bands at 20 k-points) and 16 s (bands at 81 k-points) on 16 vCPUs (AMD EPYC).", "Together these used 16 vCPU-minutes."]}}